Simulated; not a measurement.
{"formula": "GdFe2", "space_group": "Fd-3m", "property": "relaxed structure and ground state", "method": {"name": "r²SCAN+D4", "program": "dft", "in_general": "The crystal is relaxed with density functional theory in a plane-wave PAW code, using r²SCAN+D4, with spin. That is r²SCAN, a meta-GGA functional, with the D4 correction for dispersion forces. DFT starts from a learned potential's guess (PET-MAD or PET-OMat) where that lies near the starting structure, and from the starting structure too where the guess goes far. A few collinear magnetic orders are tried wherever a moment survives, and the relaxation keeps the starting symmetry unless such an order lowers it. All this is at 0 K, for perfectly ordered crystals, without zero-point energy, spin–orbit coupling or a Hubbard U. D4 adds an attraction between pairs of atoms, whose strength goes by their elements, their numbers of neighbours and their estimated charges, and a term for triples. For many elements the pairs' strength can change abruptly with the number of neighbours, which put steps of up to 40 meV per atom in the energies of their measured crystals as we scaled the cells. Such steps turned up with Be, Na, Mg, K, Ca, Cr, Mn, Fe, Co, Ni, Rb, Sr, Tc, Ru, Pd, In, Sn, Cs, Ba, Eu, Re, Os, Tl and Pb, though seldom with some of them. Smaller ones, of up to about 7 meV per atom, also turned up with some of the other elements, most often Mo and W.", "caveats": ["In our tests, without D4, r²SCAN made most magnetic metals' net moments too large, a few by over half. A weak moment can be several times too large, and even a large one may not be real.", "r²SCAN puts the magnetic metals Cr, Fe and Co too low in energy beside many of their compounds, so one that has been made can seem unstable, most of all where that element is among its competing phases. In our tests, the formation energies of CoSb, Co₂P, Zr₂Co, HfCo₂, FeGe, FeSi and Cr₃Si lay about 0.1 to 0.2 eV per atom above measured ones, but those of Pt's alloys with Cr or Fe (CrPt₃, FePt, FePt₃ and Fe₃Pt) lay about as far below."]}, "notes": ["r²SCAN puts the magnetic metals Cr, Fe and Co too low in energy beside many of their compounds, so one that has been made can seem unstable, most of all where that element is among its competing phases. In our tests, the formation energies of CoSb, Co₂P, Zr₂Co, HfCo₂, FeGe, FeSi and Cr₃Si lay about 0.1 to 0.2 eV per atom above measured ones, but those of Pt's alloys with Cr or Fe (CrPt₃, FePt, FePt₃ and Fe₃Pt) lay about as far below.", "In our tests, without D4, r²SCAN made most magnetic metals' net moments too large, a few by over half. A weak moment can be several times too large, and even a large one may not be real.", "The dispersion term of r²SCAN+D4 can change abruptly with an atom's number of neighbours. As we scaled measured crystals' cells, this put steps of up to 39 meV per atom in the energies of some with Fe. We didn't check this crystal or its elements' references for such a step. One could make its cell and energy wrong."], "values": {"volume_Å3_per_atom": 16.61, "density_g_per_cm3": 8.96, "formation_energy_eV_per_atom": 0.0, "band_gap_eV": 0.0, "magnetic_order": "ferrimagnetic", "net_spin_moment_μB_per_formula_unit": 3.36, "largest_atomic_spin_moment_μB": 7.61}, "structure": {"origin_choice": 2, "cell": {"a": 7.36}, "sites": [["Gd", "8a", 0.125, 0.125, 0.125], ["Fe", "16d", 0.5, 0.5, 0.5]], "relaxed_in": "r²SCAN+D4", "starting_structure": "a calculated one from the Materials Project", "before_relaxation": {"space_group": "Fd-3m", "origin_choice": 2, "cell": {"a": 7.38}, "sites": [["Gd", "8a", 0.125, 0.125, 0.125], ["Fe", "16d", 0.5, 0.5, 0.5]]}}, "notes_on_the_results": {"notes": ["Relaxed GdFe₂: space group Fd-3m, 6 atoms in the primitive cell, 16.61 Å³ per atom, 8.96 g/cm³", "Neighbours: Gd has 12 Fe at 3.05 Å and 4 Gd at 3.19 Å. Fe has 6 Fe at 2.60 Å and 6 Gd at 3.05 Å [icosahedron].", "Formation energy: 0.000 eV per atom, from ferromagnetic hcp Gd (space group P6_3/mmc) and ferromagnetic bcc Fe (space group Im-3m).", "Magnetism: ferrimagnetic, with a net moment of 3.36 μB per formula unit (μ₀M = 0.786 T). Spins are parallel out to 2.60 Å, and opposed in all of the Fe–Gd pairs at 3.05 Å and in none of the Gd–Gd pairs at 3.19 Å. The moments within atomic spheres, whose radii are about 0.4 of each atom's shortest bond and so grow with it, are Gd 7.61, Fe −2.63 μB.", "This is the lowest state found from 12 collinear starts. On the structure relaxed from parallel spins, rougher runs with fewer k-points give the states these energies in meV per Gd or Fe atom, by the share of pairs that are opposed: this order (none of Fe–Fe at 2.59 Å, none of Gd–Gd at 3.17 Å and all of Fe–Gd at 3.03 Å), −201; none of Fe–Fe at 2.59 Å, all of Gd–Gd at 3.17 Å and half of Fe–Gd at 3.03 Å, −96; 1/4 of Fe–Fe at 2.59 Å, 1/4 of Gd–Gd at 3.17 Å and 3/8 of Fe–Gd at 3.03 Å, −14.5; parallel, 0. With each relaxed and with the full k-points, this state lies 204 meV per Gd or Fe atom below parallel spins. The list leaves out further states, from −13.5 up.", "Band gap (r²SCAN+D4): none, so it is a metal. The density of states at the Fermi level, averaged over about 0.1 eV, is 0.82 per eV per atom. Its spin polarisation is 58%, in favour of the majority spin."]}, "run_times": {"this_calculation": ["r²SCAN+D4 single point, 15 runs (spin-polarised): from 5 s (6 atoms, 5×5×5 k-mesh) to 22 s (6 atoms, 7×7×7 k-mesh, light settings) on 4 vCPUs (AMD EPYC), summing to 2.6 min.", "r²SCAN+D4 single point, 2 runs (12 atoms, 216 k-points, spin-polarised, light settings): 16 to 40 s each on 16 vCPUs.", "r²SCAN+D4 relaxation, 3 runs (6 atoms, spin-polarised, 5 steps): from 8 s to 24 s (both of those: 7×7×7 k-mesh) on 4 vCPUs (AMD EPYC), summing to 53 s.", "r²SCAN+D4 relaxation (12 atoms, 245 k-points, spin-polarised, 7 steps): 63 s on 16 vCPUs (AMD EPYC).", "r²SCAN+D4 single point (6 atoms, 7×7×7 k-mesh, spin-polarised, light settings): 25 s on 4 vCPUs (AMD EPYC).", "r²SCAN+D4 single point with band energies (6 atoms, 1,024 k-points, bands at 96 k-points, spin-polarised): 14 s on 4 vCPUs (AMD EPYC).", "Together these used 48 vCPU-minutes."]}}